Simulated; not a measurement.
{"formula": "Cu2ZnSiTe2S2", "space_group": "C2", "property": "infrared spectrum", "method": {"name": "r²SCAN, from the harmonic vibrations at Γ and the Born charges", "program": "dft", "known_error": "In our tests of r²SCAN on 200 measured infrared and Raman lines of 41 crystals, half of the frequencies were within 1.6% and nine in ten within 7%, soft ones worst, but no intensity was compared with a measurement."}, "notes": ["By symmetry, the optical modes are 10A + 11B, seen in both Raman and infrared spectra.", "Only a few kinds of bond are examined in naming a mode's motion, so it may also stretch others.", "The lines are at their harmonic, transverse frequencies. Stability away from Γ wasn't calculated. Intensities are areas, averaged over directions and for a mole of the formula as it's written. A relative one has the largest as 100. Brackets give the direction of the field that is absorbed. Only the main shares of the kinetic energy are given.", "The values leave out spin–orbit coupling.", "The remaining notes are on the crystal's structure and ground state.", "r²SCAN puts Cu's and Ag's filled d levels too high, so such a compound's gap is typically 0.6 to 1.1 eV too narrow, and can close."], "caution": "Some of these results are doubtful; see the notes after them.", "values": {"infrared_active_lines": 21, "strongest_line_cm-1": 458, "its_intensity_km_per_mol": 529, "total_intensity_km_per_mol": 1942, "highest_polar_longitudinal_frequency_cm-1": 477, "lines": [{"frequency_cm-1": 68, "symmetry": "A (∥ b)", "relative_intensity": 0, "raman_active": true, "kinetic_energy": "Te 42%, Cu 30%, Zn 24%"}, {"frequency_cm-1": 70, "symmetry": "B (⊥ b)", "relative_intensity": 0, "raman_active": true, "kinetic_energy": "Te 36%, Cu 29%, Zn 27%"}, {"frequency_cm-1": 83, "symmetry": "A (∥ b)", "relative_intensity": 0, "raman_active": true, "kinetic_energy": "Cu 78%"}, {"frequency_cm-1": 98, "symmetry": "B (⊥ b)", "relative_intensity": 0, "raman_active": true, "kinetic_energy": "Cu 42%, Te 29%, Zn 20%"}, {"frequency_cm-1": 101, "symmetry": "A (∥ b)", "relative_intensity": 0, "raman_active": true, "kinetic_energy": "Cu 59%, Te 33%"}, {"frequency_cm-1": 109, "symmetry": "B (⊥ b)", "relative_intensity": 0, "raman_active": true, "kinetic_energy": "Zn 42%, Cu 27%"}, {"frequency_cm-1": 137, "symmetry": "B (⊥ b)", "relative_intensity": 3, "raman_active": true, "kinetic_energy": "Cu 73%, Te 21%"}, {"frequency_cm-1": 153, "symmetry": "A (∥ b)", "relative_intensity": 6, "raman_active": true, "kinetic_energy": "Cu 44%, Te 34%, Zn 20%"}, {"frequency_cm-1": 165, "symmetry": "A (∥ b)", "relative_intensity": 14, "raman_active": true, "kinetic_energy": "Te 56%, Zn 25%, Cu 18%"}, {"frequency_cm-1": 165, "symmetry": "B (⊥ b)", "relative_intensity": 6, "raman_active": true, "kinetic_energy": "Te 52%, Cu 44%"}, {"frequency_cm-1": 170, "symmetry": "A (∥ b)", "relative_intensity": 0, "raman_active": true, "kinetic_energy": "Te 57%, Cu 31%"}, {"frequency_cm-1": 172, "symmetry": "B (⊥ b)", "relative_intensity": 18, "raman_active": true, "kinetic_energy": "Zn 56%, Te 33%"}, {"frequency_cm-1": 208, "symmetry": "B (⊥ b)", "relative_intensity": 0, "raman_active": true, "kinetic_energy": "S 36%, Cu 23%, Si 18%", "motion": "stretches Cu–S"}, {"frequency_cm-1": 247, "symmetry": "A (∥ b)", "relative_intensity": 8, "raman_active": true, "kinetic_energy": "S 55%, Si 24%, Te 15%"}, {"frequency_cm-1": 254, "symmetry": "B (⊥ b)", "relative_intensity": 11, "raman_active": true, "kinetic_energy": "S 90%", "motion": "stretches Cu–S"}, {"frequency_cm-1": 279, "symmetry": "B (⊥ b)", "relative_intensity": 15, "raman_active": true, "kinetic_energy": "S 74%"}, {"frequency_cm-1": 281, "symmetry": "A (∥ b)", "relative_intensity": 2, "raman_active": true, "kinetic_energy": "S 89%", "motion": "stretches Cu–S"}, {"frequency_cm-1": 287, "symmetry": "A (∥ b)", "relative_intensity": 16, "raman_active": true, "kinetic_energy": "S 84%", "motion": "stretches Cu–S"}, {"frequency_cm-1": 365, "symmetry": "B (⊥ b)", "relative_intensity": 76, "raman_active": true, "kinetic_energy": "Si 83%"}, {"frequency_cm-1": 409, "symmetry": "A (∥ b)", "relative_intensity": 89, "raman_active": true, "kinetic_energy": "Si 58%, S 41%", "motion": "stretches Si–S"}, {"frequency_cm-1": 458, "symmetry": "B (⊥ b)", "relative_intensity": 100, "raman_active": true, "kinetic_energy": "Si 61%, S 38%", "motion": "stretches Si–S"}]}, "structure": {"cell": {"a": 12.405, "b": 5.602, "c": 5.575, "beta": 115.35}, "sites": [["Cu", "4c", 0.2496, 0, 0.3062], ["Zn", "2a", 0, 0.4745, 0], ["Si", "2b", 0, 0.0402, 0.5], ["Te", "4c", 0.1335, 0.7689, 0.871], ["S", "4c", 0.1192, 0.245, 0.383]], "relaxed_in": "r²SCAN", "starting_structure": "a calculated one from the Open Quantum Materials Database"}, "ground_state": {"method": "r²SCAN", "program": "dft", "energy_above_hull_meV_per_atom": 54, "magnetic_order": "none"}, "notes_on_the_results": {"notes": ["The second strongest line, at 409 cm⁻¹, is 89% as strong as the strongest, so a small error could make them change places.", "The Born charges, as means over directions and each element's atoms, are 0.74 for Cu, 2.21 for Zn, 2.68 for Si, −1.16 for Te and −2.03 for S. A line's dipole needn't follow from the mean Born charges, since their principal values run from 1.70 to 2.51 for Zn, from −1.87 to −0.55 for Te and from −2.97 to −1.27 for S."]}, "run_times": {"this_property": ["r²SCAN DFPT Γ-point phonons, permittivity and Born charges with their ground state (8 atoms, 128 k-points, further k-points of its own for the field's response): 2.9 min on 4 vCPUs (AMD EPYC 9R45)."]}}